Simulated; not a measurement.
{"formula": "Ir5PtAl6", "space_group": "Cmmm", "property": "optical response and colour of a metal", "method": {"name": "r²SCAN", "program": "dft", "known_error": "In our tests on 21 metals, its reflectance near 633 nm missed the measured one by 4 percentage points in the median, but by 19 to 28 in copper, TiN and AuAl₂, and in an earlier test by 38 in VN."}, "notes": ["The spectrum is that of independent particles, without local fields or spin–orbit coupling. The free electrons' damping isn't calculated, but taken as 0.1 eV. The transitions between bands are smeared by 0.1 eV, and their lifetimes, which would smooth peaks and dips, are left out.", "A reflectance is a flat surface's at normal incidence, and the colour is that of its mirror reflection in daylight. They and ε are means over polarisations. The film is free-standing and has that mean ε, and the sunlight is AM1.5G. The sphere is far smaller than the wavelength, and a value for a range is a mean over photon energy.", "The lowest plasmon is taken as the first energy at which ε₁ rises through zero with an ε₂ under 2, or under 5 if that zero is sharp. The strongest peak of energy loss can lie far higher. Over 8 eV ε₁ often grazes zero, so the plasmon can be many eV wide, and another zero could have counted. Its energy hasn't been tested against measurement."], "values": {"unscreened_plasma_energy_of_free_electrons_eV": 5.6, "least_unscreened_plasma_energy_over_polarisations_eV": 4.3, "polarisation_of_plasmon_and_onset": "along c", "lowest_plasmon_eV": 20.91, "interband_onset_eV": null, "reflectance_percent": {"450 nm": 43, "550 nm": 47, "633 nm": 52, "650 nm": 53}, "permittivity_at_633_nm": {"ε1": -2.0, "ε2": 12}, "interband_ε2": {"0.5 eV": 34, "0.75 eV": 26, "1 eV": 20, "1.25 eV": 16, "1.5 eV": 14, "2 eV": 11, "3 eV": 10, "5 eV": 6.9}, "plasmonic_quality_−ε1/ε2_at_633_nm": 0.17, "colour_CIELAB": {"L*": 75, "a*": 2, "b*": 5, "C*": 5}, "sunlight_absorbed_by_an_opaque_piece_percent": 43, "daylight_through_a_10_nm_film_percent": 40, "width_of_hyperbolic_range_eV": 0.0, "absorption_of_a_small_sphere_in_water_um2_per_um3": {"400 to 700 nm": 19, "700 to 1350 nm": 6.4}, "mean_interband_ε2_from_800_to_2500_nm": 21}, "structure": {"cell": {"a": 4.128, "b": 12.384, "c": 6.391}, "sites": [["Ir", "2a", 0, 0, 0], ["Ir", "4i", 0, 0.3339, 0], ["Ir", "4j", 0, 0.3341, 0.5], ["Pt", "2d", 0, 0, 0.5], ["Al", "4l", 0, 0.5, 0.2444], ["Al", "8n", 0, 0.1681, 0.2467]], "relaxed_in": "r²SCAN", "starting_structure": "a calculated one from the Alexandria database"}, "ground_state": {"method": "r²SCAN", "program": "dft", "energy_above_hull_meV_per_atom": 40, "magnetic_order": "none"}, "notes_on_the_results": {"notes": ["The free electrons' plasma energy is 5.60 eV (4.3 along a, 4.3 along b and 7.5 along c). The plasmon is given for light polarised along c, where the crystal conducts best. That polarisation's ε₁ first rises through zero at 3.44 eV, but with an ε₂ of 5.5 that is too damped to count as a plasmon. The lowest zero that is sharp, or has little loss, is the plasmon at 20.91 eV.", "For light polarised along c, the ε₂ of the transitions between bands is already over 1 at 0.3 eV, the lowest energy that is looked at, so no onset is given. A clear window, in which it stays under 1 just above the plasmon, is looked for only where the plasmon lies under 5 eV.", "At 633 nm, by axis, ε is 3.5 + 12i along a, 3.6 + 12i along b and −13 + 11i along c. Depending on the polarisation, it reflects 41% along a, 41% along b and 73% along c, a contrast of 32 points.", "The absorption of a small sphere of it in water has no strong, clear peak between 0.5 and 5 eV, but rises to 48 μm² per μm³ by 5 eV. The sphere's plasmon needs ε₁ near −3.5 and a small ε₂.", "From 1.32 eV to 3.43 eV, ε₁ is negative for one polarisation and positive for another, and that is the widest of several such stretches. But to count as hyperbolic it has to be larger in size than ε₂ in both, and no such range is 0.05 eV wide. Within that stretch it comes nearest at 2.60 eV, where ε is 7.2 + 11i along a, 7.1 + 11i along b and −4.8 + 6.8i along c."]}, "run_times": {"this_property": ["r²SCAN single point with independent-particle optics (12 atoms, 384 k-points, 145 bands, k·p interpolation between the k-points): 3.1 min on 4 vCPUs (AMD EPYC)."]}}